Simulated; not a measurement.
{"formula": "NaCuSnO3", "space_group": "Pnma", "property": "Mössbauer parameters", "of": {"nucleus": "119Sn"}, "method": {"name": "r²SCAN", "program": "dft", "known_error": "In our tests its isomer shifts missed 27 measured ones by 0.12 mm/s on average, and its splittings were typically a quarter off, and too large for tin(II)."}, "notes": ["The parameters are for atoms at rest. Velocities are for the γ ray of 23.87 keV. The splitting has the sign of eQVzz, for the excited level's tabulated quadrupole moment Q of −132 mb (Stone, IAEA, INDC(NDS)-0833, 2021).", "The isomer shift is against CaSnO₃ or SnO₂, from the density at the nucleus by a straight line that is fitted to the measured shifts of 27 sites. How well it ranks similar crystals hasn't been tested.", "Spin–orbit coupling is left out, which can move the gradients at and beside Sn. In our tests it moved some heavy elements' by next to nothing, and Bi's in Bi₂Se₃ by over half.", "Where the asymmetry is near 1, the signs and Vzz's axis say little.", "The remaining notes are on the crystal's structure and ground state.", "r²SCAN binds monovalent Cu in oxides too weakly against divalent Cu and the metal, by about 0.1 eV for each Cu atom in our test against measurement. So it makes Cu₂O unstable against CuO and Cu, though the real one is stable.", "r²SCAN puts Cu's and Ag's filled d levels too high, so such a compound's gap is typically 0.8 to 1.5 eV too narrow, and can close."], "structure": {"cell": {"a": 12.164, "b": 3.189, "c": 8.438}, "sites": [["Na", "4c", 0.2259, 0.25, 0.1289], ["Cu", "4c", 0.0895, 0.25, 0.4744], ["Sn", "4c", 0.0289, 0.25, 0.8339], ["O", "4c", 0.0603, 0.25, 0.2602], ["O", "4c", 0.1473, 0.25, 0.6741], ["O", "4c", 0.4086, 0.25, 0.4776]], "relaxed_in": "r²SCAN", "starting_structure": "a calculated one from the Open Quantum Materials Database"}, "values": {"sites": {"Sn": {"isomer_shift_mm_per_s": 0.3, "quadrupole_splitting_mm_per_s": -0.93, "Vzz_1e21_V_per_m2": 9.94, "asymmetry": 0.89, "Vzz_axis": "at 87° to its shortest bond (to O)"}}}, "ground_state": {"method": "r²SCAN", "program": "dft", "energy_above_hull_meV_per_atom": 67, "magnetic_order": "none"}, "notes_on_the_results": {"notes": ["By Löwdin's projections, Sn's valence shell holds 0.86 s and 1.50 p electrons, of which the p orbital along the axis of Vzz holds 0.50 electrons, and the two across it 0.50 each on average. These counts move charge from anions to cations, so they compare only between sites with like neighbours, and to about 0.03 electron. In our tests an imbalance of under 0.2 electron followed the gradient poorly. In a few test crystals an s electron was worth about +3.6 mm/s of shift, and a p electron −0.4."]}, "run_times": {"this_property": ["r²SCAN single point with electric field gradients (24 atoms, 144 k-points): 16 s on 16 vCPUs (Intel Xeon).", "r²SCAN single point (24 atoms, 144 k-points): 19 s on 16 vCPUs (Intel Xeon).", "Together these used 9.3 vCPU-minutes."]}}